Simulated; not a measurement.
{"formula": "Ba4AcIr3O12", "space_group": "C2/m", "property": "band gap", "method": {"name": "HSE06, without phonons or spin–orbit coupling", "program": "The DFT code (and the DFT code for the ground state's spin–orbit coupling)", "known_error": "In our one test on a magnet of a 4d or 5d metal HSE06's gap was about 2 eV wider than the measured one, and in 44 magnetic insulators of 3d metals it missed by 0.7 eV on average."}, "notes": ["HSE06's band edges were sought on its k-mesh, at points where the ground state's bands lie at or near their edges, and where its own levels pointed to a narrower gap. So a place that symmetry doesn't fix is usually taken from those bands, and is only rough.", "Spin–orbit coupling, which is left out, may change this gap.", "An atomic sphere holds only a third to three quarters of a 4d or 5d ion's spin.", "Coordinates of k are in the reciprocal axes of the conventional cell.", "The remaining notes are on the crystal's structure and ground state.", "The magnetic orders were compared without spin–orbit coupling, which is strong on Ir, and can change which is lowest.", "r²SCAN can choose the wrong magnetic order, or give one to a crystal that really has none."], "caution": "Some of these results are doubtful; see the notes after them.", "values": {"band_gap_eV": 1.36, "gap_type": "indirect", "valence_top_at": "near k = (0.02, 0.45, 0.43)", "conduction_bottom_at": "near k = (0, 0.22, 0)", "least_direct_gap_eV": 1.4, "least_direct_gap_at": "near k = (0.01, 0.38, 0.48)", "band_gap_with_spin_orbit_eV": null, "sizes_of_the_largest_moments_within_atomic_spheres_μB": {"Ir": 0.63, "O": 0.16}}, "structure": {"cell": {"a": 10.222, "b": 6.006, "c": 10.959, "beta": 110.7}, "sites": [["Ba", "4i", 0.1304, 0, 0.3917], ["Ba", "4i", 0.2667, 0, 0.823], ["Ac", "2a", 0, 0, 0], ["Ir", "2d", 0, 0.5, 0.5], ["Ir", "4i", 0.4346, 0, 0.2541], ["O", "4i", 0.2519, 0, 0.1236], ["O", "4i", 0.3728, 0, 0.6051], ["O", "8j", 0.0064, 0.2636, 0.8371], ["O", "8j", 0.1121, 0.264, 0.6282]], "relaxed_in": "r²SCAN", "starting_structure": "a guess, made by putting other elements into another crystal's structure, and relaxing or resizing it with learned potentials"}, "ground_state": {"method": "r²SCAN", "program": "The DFT code, and the DFT code for spin–orbit coupling, in r²SCAN's locally collinear form", "energy_above_hull_meV_per_atom": 1, "band_gap_eV": 0.17, "band_gap_with_spin_orbit_eV": 0.22, "magnetic_order": "antiferromagnetic"}, "notes_on_the_results": {"notes": ["HSE06 can hold up moments and open a false gap in a compound of a 4d or 5d metal that is really a metal, as many ruthenates and molybdates are.", "HSE06 with spin–orbit coupling isn't set up here for magnets. The change that the coupling makes in r²SCAN would leave a gap of 1.40 eV, but what it does to this partly filled shell there needn't hold in HSE06.", "The remaining notes are on the crystal's structure and ground state.", "The two runs' gaps are 0.22 eV with the coupling and 0.18 eV without it. The gap with the coupling is given as it stands, so its difference from the ground state's own gap includes the change of PAW data. The spins' common axis was held where it started, and another may be lower in energy.", "With spin–orbit coupling, Ir's spin density can point many ways within each atom, and r²SCAN has no unique form for that. The run with it takes the locally collinear form, which follows the spin's direction at each point. The gap and Ir's spin can depend strongly on that choice, and on the code. The projected form, which is the DFT code's default and takes only the spin along one axis, tends to give narrower gaps, and the multicollinear form wider ones. None is known to be the most accurate."]}, "run_times": {"this_property": ["HSE06 single point with band energies, 2 runs (20 atoms, 24 k-points, spin-polarised): 1.8 min (bands at 8 k-points) and 5.0 min (bands at 16 k-points) on 32 vCPUs (Intel Xeon)."]}}